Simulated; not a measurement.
{"formula": "Ba2Ca4Bi3F2", "space_group": "I4/mmm", "property": "Bader charges", "method": {"name": "r²SCAN+rVV10, with Bader's analysis of the density", "program": "our DFT code", "known_error": "In our tests on over 100 crystals, our DFT code's and VASP's mean charges of an element differed by 0.01 e in the median, and by about 0.3 e at most, in perchlorates, where our DFT code's match a calculation with all the electrons."}, "notes": ["A Bader charge is not an oxidation state: in a salt it's usually smaller, and in an alloy it also counts how the atoms share the space.", "Our own script averages the atoms' charges, and gives any maximum of the density on a bond between two like atoms of a non-metal or metalloid to those atoms.", "Electrons between the atoms, as in an electride, count as an atom's unless the density has a maximum there.", "The values leave out spin–orbit coupling.", "The remaining notes are on the crystal's structure and ground state.", "r²SCAN+rVV10 can give a metal moments that are too large, or that the real one lacks, and can choose the wrong order."], "caution": "The crystal's structure or ground state is in some doubt; see the notes after the results.", "values": {"mean_charges_e": {"Ba": 1.1, "Ca": 1.42, "Bi": -2.01, "F": -0.91}, "mean_basin_volumes_Å3": {"Ba": 33.2, "Ca": 14.7, "Bi": 55.2, "F": 16.5}}, "structure": {"cell": {"a": 4.904, "c": 26.934}, "sites": [["Ba", "4e", 0, 0, 0.299], ["Ca", "8g", 0, 0.5, 0.0796], ["Bi", "2a", 0, 0, 0], ["Bi", "4e", 0, 0, 0.1619], ["F", "4e", 0, 0, 0.4158]], "relaxed_in": "r²SCAN+rVV10", "starting_structure": "a calculated one from the Alexandria database"}, "ground_state": {"method": "r²SCAN+rVV10", "program": "our DFT code", "energy_above_hull_meV_per_atom": 54, "magnetic_order": "ferromagnetic", "kind_of_order_is_decided_in_this_method": false}, "notes_on_the_results": {"notes": ["The remaining notes are on the crystal's structure and ground state.", "The magnetic order is undecided, since a rougher run with opposed spins, which are slight within the atomic spheres, ended near or below parallel spins and wasn't followed up."]}, "run_times": {"this_property": ["Our DFT code, r²SCAN+rVV10 single point with Bader charges (11 atoms, 288 k-points, spin-polarised): 44 s on 16 vCPUs (AMD EPYC)."]}}